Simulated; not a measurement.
{"material": "A free film of monoclinic (P2₁/c) HfO2 with (001) faces, 6 layers of cations thick, at its crystal's own lattice, with 1 × (O replaced by 2 Cl) on each face of the cell", "series": ["A free film of monoclinic (P2₁/c) HfO2 with (001) faces, 6 layers of cations thick, at its crystal's own lattice, with both faces ended alike. What changes is the ending.", "A free film of a compound in the phase monoclinic (P2₁/c) with (001) faces, 6 layers of cations thick, at its crystal's own lattice, with 1 × (O replaced by 2 Cl) on each face of the cell. What changes is the compound.", "A free film of HfO2 with faces that come from the fluorite cube's {100}, 6 layers of cations thick, at its crystal's own lattice, with 1 × (O replaced by 2 Cl) on each face of the cell. What changes is the phase and its face."], "method": "Plane-wave PAW DFT in VASP 6.6.1, with static nuclei and a 600 eV cutoff, on a neutral periodic film of Hf12O22Cl4 with 14 Å of vacuum and a dipole correction. It was cut from the crystal's r²SCAN+rVV10 structure (indexed on a cell of 5.087, 5.183 and 5.249 Å at 90.0°, 99.3° and 90.0°), with a face of 5.087 × 5.183 Å at 90.0°. Energies are on a 2×2 k-mesh that is shifted off Γ. Levels are on a 2×2 one with Γ, which can miss a band's edge, and so are HSE06's energies, as differences from r²SCAN+rVV10's. One-shot HSE06 is HSE06's energy and levels on r²SCAN+rVV10's orbitals, without self-consistency. There is no vibrational energy, substrate or electrode. The learned potential PET-MAD, with an electrostatic term of ours, relaxed 572 arrangements of a face on 2 cuts of the crystal, with the inside held, and then 16 whole films. With its steps, r²SCAN+rVV10 relaxed 2 structures, and this is the lowest that keeps the phase. The others ended +0.07 eV from it. No larger cell was searched, and no other phase unless the film fell into it. Every atom was free, with no symmetry. The other functionals' values are single points on that structure and on its crystal's. By our own marks, a film keeps its phase if at most a twentieth of its middle layers' bonds break, as few are new, and as vectors they lie within 0.42 Å of the crystal's on average. A bond that moves by over 1.2 Å counts as broken.", "known_errors": ["We have no measured energy for this sort of ending.", "The crystals' ionisation energies in HSE06, one-shot or self-consistent, against 9 from photoemission on oxides and GaN: 7% off on average (our mark is 10%), and 3 are too large in size; the changes between them are 71% off (mark 50%), and 24 of 27 go the right way. This missed our marks.", "A search with twice the effort, from another seed, found a lower form, by over 0.02 J/m², in 3 of 34 films with an ending or moved ions that keep their phase. The largest gain was 0.09 J/m², or 8% of their mean surface energy.", "The records give the forms so found, but a film with no such start may have missed as much.", "In PBEsol, Quantum ESPRESSO's energies for each area differ from VASP's by 1.1% on average, in 82 of our bare films.", "On average over the 348 of our bare HfO2 films that had both, one-shot HSE06 differs from self-consistent HSE06 by 0.3% in the energy for each area, +0.05 eV (+0.6%) in the ionisation energy and +0.13 eV (+2.5%) in the gap.", "Another code, our DFT code, with its own PAW files, puts the polar, antipolar and tetragonal crystals' r²SCAN+rVV10 energies over the monoclinic's within 2.1 meV per cation of VASP's, and within 3.5%."], "thickness_at_the_crystal's_density_nm": 1.55, "r²SCAN+rVV10_phase": "Of the 50 bonds that its middle has as cut, it has broken 0, and it has made 0 new. As vectors they lie 0.10 Å from the crystal's. The coordination there is 6.8. So it keeps its phase.", "energies": {"about": "The film's energy over that of its crystal and the gases, for the area of its two faces, so it's their mean. The cell takes up 4 HCl and gives off 2 H2O, as free molecules at 0 K.", "surface_energy_J_per_m2": {"r²SCAN+rVV10": 0.832, "r²SCAN": 0.691, "PBEsol": 0.645, "LDA": 0.766, "one-shot HSE06": 0.556, "HSE06": 0.55, "spread_as_percent_of_the_main_value": 34}, "the_compound's_usual_phase": "monoclinic (P2₁/c)", "the_film's_energy_over_that_phase's_crystal_and_the_gases_meV_per_cation": {"r²SCAN+rVV10": 228.2, "r²SCAN": 189.4, "PBEsol": 176.9, "LDA": 210.2, "one-shot HSE06": 152.4, "HSE06": 150.8}, "coverage": "3.79 × (O replaced by 2 Cl) per nm²", "energy_of_the_change_from_the_bare_film_eV": {"for": "each (O replaced by 2 Cl)", "r²SCAN+rVV10": -1.977, "r²SCAN": -1.772, "PBEsol": -1.735, "LDA": -2.01, "one-shot HSE06": -1.745, "HSE06": -1.748, "methods_agree_on_the_sign": "yes"}}, "r²SCAN+rVV10_stress": {"about": "The film's stress beyond its crystal's, as the mean of its two faces. It's positive where a face would shrink, and x is along the cell's first axis.", "surface_stress_N_per_m": {"xx": -2.75, "yy": 2.23, "xy": 0.01}}, "levels_eV": {"the_top's_vacuum_over_the_bottom's": {"r²SCAN+rVV10": 0.0, "r²SCAN": 0.0, "PBEsol": 0.0, "LDA": 0.0, "HSE06": 0.0}, "about_the_edges": "Against the vacuum beside each face. The film's own edges are its last filled and first empty levels, wherever in the film they lie. The crystal's edges are those of the bulk, placed by the mean potential at the middle layers' cations, so they leave out surface states and confinement.", "the_film's_own_edges": {"r²SCAN+rVV10": {"top": {"ionisation_energy": 8.8, "electron_affinity": 4.23}, "bottom": {"ionisation_energy": 8.81, "electron_affinity": 4.23}, "gap": 4.58}, "one-shot HSE06": {"top": {"ionisation_energy": 9.47, "electron_affinity": 3.74}, "bottom": {"ionisation_energy": 9.47, "electron_affinity": 3.75}, "gap": 5.72}, "HSE06": {"top": {"ionisation_energy": 9.44, "electron_affinity": 3.85}, "bottom": {"ionisation_energy": 9.44, "electron_affinity": 3.85}, "gap": 5.59}}, "the_crystal's_edges": {"r²SCAN+rVV10": {"top": {"ionisation_energy": 8.96, "electron_affinity": 4.41}, "bottom": {"ionisation_energy": 8.96, "electron_affinity": 4.41}, "gap": 4.55}, "one-shot HSE06": {"top": {"ionisation_energy": 9.7, "electron_affinity": 3.94}, "bottom": {"ionisation_energy": 9.7, "electron_affinity": 3.94}, "gap": 5.76}, "HSE06": {"top": {"ionisation_energy": 9.71, "electron_affinity": 4.05}, "bottom": {"ionisation_energy": 9.71, "electron_affinity": 4.05}, "gap": 5.66}}, "change_in_the_crystal's_ionisation_energy_from_the_bare_film_as_the_faces'_mean": {"r²SCAN+rVV10": 1.18, "one-shot HSE06": 1.18, "HSE06": 1.21, "methods_agree_on_the_sign": "yes"}}, "r²SCAN+rVV10_structure": {"about": "Coordinations are Hoppe's effective ones, with their weighted bond lengths. An anion's charge is Bader's, with its hydrogens'. A face's anions are those down to 1.2 Å under its outer layer of cations.", "space_group_within_0.05_A": "P2_1", "its_cut_leaves_two_like_faces": true, "the_crystal": {"coordination": 6.8, "bond_A": 2.125, "bader_charge_e": 2.65, "anions": ["4 O on 3 cations at 2.08 Å, -1.30 e", "4 O on 4 cations at 2.19 Å, -1.35 e"]}, "layers_of_cations_from_the_top": {"coordination": [5.7, 6.8, 6.8, 6.8, 6.8, 5.7], "bond_A": [2.151, 2.128, 2.126, 2.126, 2.128, 2.151], "bader_charge_e": [2.56, 2.66, 2.65, 2.65, 2.66, 2.56]}, "each_face's_anions_and_any_foreign_ones_inside": {"top": ["1 Cl on 1 cation at 2.35 Å, -0.64 e", "1 Cl on 2 cations at 2.63 Å, -0.68 e", "3 O on 3 cations at 2.07 Å, -1.27 e"], "bottom": ["1 Cl on 1 cation at 2.35 Å, -0.64 e", "1 Cl on 2 cations at 2.63 Å, -0.68 e", "3 O on 3 cations at 2.07 Å, -1.27 e"]}, "cell_A": [[5.087, 0.0, 0.0], [0.0, 5.183, 0.0], [0.0, 0.0, 33.2]], "fractional_positions": {"Cl": "0.1590 0.2245 0.7888; 0.7157 0.7766 0.7386; 0.3658 0.2755 0.2616; 0.9226 0.7230 0.2112", "Hf": "0.1093 0.0413 0.7245; 0.5732 0.9635 0.6627; 0.1534 0.4590 0.6521; 0.6733 0.5405 0.5856; 0.2378 0.0405 0.5719; 0.7562 0.9575 0.5065; 0.3259 0.4576 0.4936; 0.8442 0.5403 0.4281; 0.4086 0.0403 0.4144; 0.9285 0.9586 0.3479; 0.5087 0.4632 0.3374; 0.9726 0.5409 0.2755", "O": "0.3720 0.2533 0.6957; 0.2637 0.7618 0.6897; 0.8923 0.1926 0.6796; 0.8183 0.6792 0.6424; 0.4602 0.2368 0.6201; 0.3623 0.7501 0.6137; 0.9968 0.3137 0.5970; 0.9081 0.8202 0.5625; 0.5461 0.2575 0.5426; 0.4502 0.7434 0.5357; 0.0864 0.1783 0.5165; 0.9957 0.6783 0.4835; 0.6318 0.2433 0.4643; 0.5360 0.7574 0.4574; 0.1740 0.3201 0.4375; 0.0851 0.8135 0.4030; 0.7197 0.2499 0.3864; 0.6217 0.7366 0.3800; 0.2637 0.1788 0.3576; 0.1896 0.6921 0.3204; 0.8180 0.2615 0.3104; 0.7099 0.7529 0.3044"}}, "notes_on_the_results": {"doubts": ["It lies on another cut of the crystal than the one that breaks the fewest bonds, on which it ended higher or left its phase. Its cut leaves part of a rumpled layer on each face, so each of its layers here joins parts of two. Like films may lie on either cut, and a difference between them can be mainly due to that.", "The bare film that its change counts from lies on another cut of the crystal, so that change includes rearranging the film from one cut to the other."]}, "run_times": ["a crystal's r²SCAN+rVV10 relaxation in VASP, with steps from PET-MAD (12 atoms): 473 s on 16 vCPUs (AMD EPYC).", "a search of the faces with the learned potential PET-MAD, 6 runs (36 to 38 atoms): 97 to 230 s each on 16 vCPUs (AMD EPYC, Intel Xeon).", "a film's r²SCAN+rVV10 relaxation in VASP, with steps from PET-MAD, 3 runs (36 to 38 atoms): 556 to 734 s each on 16 vCPUs (AMD EPYC, Intel Xeon).", "relaxations with the learned potential PET-MAD, 3 runs (36 to 38 atoms): 22 to 60 s each on 8 vCPUs (AMD EPYC).", "a film's single points in VASP, in r²SCAN+rVV10, r²SCAN, PBEsol and the LDA, with Bader's charges by critic2, 2 runs (36 to 38 atoms): 559 to 694 s each on 16 vCPUs (AMD EPYC).", "a film's one-shot HSE06 single point in VASP, after one in r²SCAN+rVV10, 2 runs (36 to 38 atoms): 265 to 495 s each on 16 vCPUs (AMD EPYC).", "a film's HSE06 single point in VASP, after one in r²SCAN+rVV10, 2 runs (36 to 38 atoms): 1,629 to 2,544 s each on 32 vCPUs (AMD EPYC, Intel Xeon).", "a crystal's single points in VASP, in r²SCAN+rVV10, r²SCAN, PBEsol and the LDA, with Bader's charges by critic2 (12 atoms): 188 s on 8 vCPUs (AMD EPYC).", "a crystal's one-shot HSE06 single point in VASP, after one in r²SCAN+rVV10, 2 runs (12 atoms): 135 to 137 s each on 8 vCPUs (AMD EPYC).", "a crystal's HSE06 single point in VASP, after one in r²SCAN+rVV10 (12 atoms): 495 s on 16 vCPUs (AMD EPYC).", "a crystal's single points in VASP, in r²SCAN+rVV10, r²SCAN, PBEsol and the LDA, with Bader's charges by critic2 (12 atoms): 176 s on 16 vCPUs (AMD EPYC).", "a crystal's HSE06 single point in VASP, after one in r²SCAN+rVV10 (12 atoms): 583 s on 32 vCPUs (AMD EPYC).", "a film's r²SCAN+rVV10 single point in VASP, as a triplet (36 atoms): 934 s on 16 vCPUs (AMD EPYC).", "a molecule's r²SCAN+rVV10 relaxation in VASP, and its single points in the other functionals, 2 runs (2 to 3 atoms): 239 to 457 s each on 16 vCPUs (AMD EPYC)."]}